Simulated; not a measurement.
{"formula": "BaIn2GaGe", "space_group": "Imm2", "property": "relaxed structure and formation energy", "method": {"name": "r²SCAN", "program": "dft", "known_error": "On alloys and other crystals with few anions or none in our tests, it missed measured formation enthalpies by 0.05 eV per atom and volumes by 1.5% on average. Its competing phases and elements may have used any of our builds. Put on one zero, their energies agreed within 0.13 meV per atom in nine of ten, but about one magnetic run in fifty ended in another state."}, "notes": ["A learned potential took the relaxation's first steps, and DFT finished it. No distortion of lower symmetry was looked for, except any that an order of spins or orbitals brings, so the crystal may be unstable against one.", "The hull is built from a list of measured and predicted phases of these elements, in the same method. Most of those were relaxed by a learned potential and then loosely by DFT, which in a few left the potential's cell as it was.", "The states at the Fermi level are averaged over about 0.1 eV.", "A label such as In1 counts that element's sites, in the structure's order.", "Our list of phases has no other structure of this formula, so none was compared."], "values": {"formation_energy_eV_per_atom": -0.418, "energy_above_hull_meV_per_atom": 84, "cohesive_energy_eV_per_atom": 3.13, "band_gap_eV": 0.0, "states_at_fermi_level_per_eV_per_atom": 0.22, "unenhanced_sommerfeld_coefficient_mJ_per_K2_per_mol_of_atoms": 0.53, "density_g_per_cm3": 6.3, "volume_Å3_per_atom": 26.85, "magnetic_order": "none", "dimensions_of_bonding": 3, "is_polar": true, "nearest_neighbours_Å": {"In–Ge": 2.71, "Ga–Ge": 2.83, "Ba–Ga": 3.51}, "neighbours": {"Ba": "4 Ga (2 at 3.51 and 2 at 3.88 Å), 8 In (2 at 3.67, 2 at 3.72 and 4 at 3.78 Å) and 4 Ge at 3.73 Å [1 more Ge at 4.21 Å]", "In1": "1 Ge at 2.71 Å, 2 Ga at 2.84 Å, 2 In at 2.89 Å and 4 Ba at 3.78 Å", "In2": "2 Ge at 2.78 Å, 2 In at 2.89 Å, 4 Ga at 3.50 Å and 4 Ba (2 at 3.67 and 2 at 3.72 Å)", "Ga": "2 Ge at 2.83 Å, 2 In at 2.84 Å and 4 Ba (2 at 3.51 and 2 at 3.88 Å) [4 more In at 3.50 Å]", "Ge": "3 In (1 at 2.71 and 2 at 2.78 Å), 2 Ga at 2.83 Å and 4 Ba at 3.73 Å [1 more Ba at 4.21 Å]"}, "lowest_mixture_of_other_formulas": [{"formula": "BaIn4", "space_group": "I4/mmm", "share_of_atoms": 0.5, "formation_energy_eV_per_atom": -0.513, "structure_is_from": "the Materials Project"}, {"formula": "BaGa2Ge2", "space_group": "Pnma", "share_of_atoms": 0.5, "formation_energy_eV_per_atom": -0.49, "structure_is_by_analogy": true}], "energy_above_that_mixture_meV_per_atom": 84}, "structure": {"cell": {"a": 4.826, "b": 5.07, "c": 10.973}, "sites": [["Ba", "2a", 0, 0, 0], ["In", "2a", 0, 0, 0.3693], ["In", "2b", 0, 0.5, 0.2424], ["Ga", "2b", 0, 0.5, 0.732], ["Ge", "2a", 0, 0, 0.6167]], "relaxed_in": "r²SCAN", "before_relaxation": {"source": "a calculated one from the Alexandria database", "space_group": "Imm2", "cell": {"a": 4.725, "b": 5.217, "c": 11.258}, "sites": [["Ba", "2a", 0, 0, 0], ["In", "2a", 0, 0, 0.3686], ["In", "2b", 0, 0.5, 0.2461], ["Ga", "2b", 0, 0.5, 0.725], ["Ge", "2a", 0, 0, 0.6131]]}}, "notes_on_the_results": {"notes": ["The formation energy is relative to bcc Ba, tetragonal In, α-Ga and diamond Ge.", "No moments survive from a start with parallel spins."]}, "run_times": {"relaxation_and_ground_state": ["The learned potential PET-MAD, first guess at the structure, which DFT may not use (5 atoms): 12 s on 4 vCPUs (Intel Xeon).", "r²SCAN single point, 4 runs (5 atoms): from 10 s (75 k-points, spin-polarised) to 18 s (600 k-points) on 4 vCPUs (AMD EPYC), summing to 57 s.", "r²SCAN relaxation (5 atoms, 288 k-points, 8 steps): 27 s on 4 vCPUs (AMD EPYC).", "r²SCAN relaxation (5 atoms, 600 k-points, 4 steps): 10 s on 16 vCPUs (AMD EPYC).", "r²SCAN single point with band energies (5 atoms, 320 k-points, bands at 258 k-points): 41 s on 4 vCPUs (AMD EPYC).", "Together these used 12 vCPU-minutes."]}}